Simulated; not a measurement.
{"formula": "Al4C3", "space_group": "R-3m", "property": "dielectric response", "method": {"name": "r²SCAN perturbation theory, at 0 K", "program": "dft", "known_error": "In our tests against measurements, in r²SCAN, electronic permittivities of main-group and closed-shell compounds were typically 4% too high (65 crystals), and static ones under 20 were 4% off (85, mostly measured at room temperature)."}, "notes": ["The indices and the reflectance, at normal incidence, hold well below the gap and above the vibrations, and the polarisability is by Clausius and Mossotti's relation. A single permittivity is a mean over directions, and the single index and the reflectance follow from the mean electronic permittivity. The principal indices are listed lowest first, and the birefringence is their spread.", "Tensors have x along a and y in the plane of a and b, and a Born tensor is that of the atom at its site's listed position, with a row for each direction of the field. An element's sites are numbered in the structure's order.", "The listed frequencies are harmonic, at Γ and transverse, with each degenerate set given once. Stability away from Γ wasn't calculated.", "The remaining notes are on the crystal's structure and ground state.", "The gap in r²SCAN is typically 20 to 30% too narrow, by our tests."], "structure": {"cell": {"a": 3.337, "c": 24.948}, "sites": [["Al", "6c", 0, 0, 0.1301], ["Al", "6c", 0, 0, 0.2935], ["C", "3a", 0, 0, 0], ["C", "6c", 0, 0, 0.2168]], "relaxed_in": "r²SCAN", "starting_structure": "a measured one from the Crystallography Open Database"}, "values": {"static_permittivity": 15.9, "electronic_permittivity": 7.24, "ionic_permittivity": 8.67, "refractive_index": 2.69, "principal_refractive_indices": [2.622, 2.622, 2.823], "birefringence": 0.201, "reflectance_below_the_gap": 0.21, "electronic_polarisability_Å3_per_formula_unit": 12.9, "static_permittivity_tensor": [[15.3, 0, 0], [0, 15.3, 0], [0, 0, 17.1]], "electronic_permittivity_tensor": [[6.87, 0, 0], [0, 6.87, 0], [0, 0, 7.97]], "born_charges_e": [{"site": "Al1", "mean": 2.35, "tensor": [[2.27, 0, 0], [0, 2.27, 0], [0, 0, 2.5]]}, {"site": "Al2", "mean": 2.61, "tensor": [[2.51, 0, 0], [0, 2.51, 0], [0, 0, 2.8]]}, {"site": "C1", "mean": -3.68, "tensor": [[-3.9, 0, 0], [0, -3.9, 0], [0, 0, -3.24]]}, {"site": "C2", "mean": -3.11, "tensor": [[-2.84, 0, 0], [0, -2.84, 0], [0, 0, -3.67]]}], "infrared_active_frequencies_cm-1": [179, 339, 428, 569, 733, 739], "permittivity_that_each_adds": [0.5, 1.39, 3.86, 0.92, 0.73, 1.26], "other_optical_frequencies_cm-1": [259, 297, 355, 501, 731, 883], "highest_polar_longitudinal_frequency_cm-1": 874}, "measured": ["The measured highest Raman-active phonon that isn't an LO mode is 864 cm⁻¹, the highest of six Raman-active modes, at room temperature, by Raman spectroscopy, on a powder (Kennedy et al., Green Chemistry, 2015).", "A measured frequency includes anharmonicity, which a harmonic one leaves out, and a mode that the measurement doesn't see can lie higher.", "Measured: highest zone-centre phonon 864.4 cm⁻¹ (powder, Raman).", "Measured: refractive index 2.7 (at 589 nm, single value).", "Measured: refractive index 2.7 (hexagonal, at 589 nm)."], "ground_state": {"method": "r²SCAN", "program": "dft", "energy_above_hull_meV_per_atom": 0, "magnetic_order": "none"}, "notes_on_the_results": {"notes": ["Of the 8.67 that the ions add to the mean permittivity, 3.86 comes from the vibration at 428 cm⁻¹ (kinetic energy 83% C and 17% Al), 1.39 from that at 339 cm⁻¹ (66% Al and 34% C) and 1.26 from that at 739 cm⁻¹ (70% C and 30% Al). The lowest vibration that adds 0.1 or more is at 179 cm⁻¹ (79% Al and 21% C), and adds 0.50. The polar vibrations' mean frequency, weighted by what each adds and taken over inverse squares, is 396 cm⁻¹.", "The lowest optical vibration's kinetic energy is 79% Al and 21% C, and the highest one's 77% C and 23% Al.", "The structure's symmetry forbids piezoelectricity."]}, "run_times": {"this_property": ["r²SCAN DFPT Γ-point phonons, permittivity and Born charges with their ground state (7 atoms, 256 k-points, 256-point k-mesh for the field's response in a reduced basis): 94 s on 16 vCPUs (Intel Xeon)."]}}